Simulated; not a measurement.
{"formula": "Na2PaNp2Se6", "space_group": "C2/m", "property": "relaxed structure and formation energy", "method": {"name": "r²SCAN+rVV10", "program": "dft", "known_error": "On compounds of Pa to Cm in our tests, with or without rVV10, it missed over 50 measured formation enthalpies by 0.07 to 0.08 eV per atom and 147 volumes by 2.2% on average."}, "notes": ["A learned potential took the relaxation's first steps, and DFT finished it. No distortion of lower symmetry was looked for, except any that an order of spins or orbitals brings, so the crystal may be unstable against one.", "The values with spin–orbit coupling rest on a further run, with no atom moved and the spins started along c. All the others leave it out. With Pa to Cm we haven't tested the coupling's effect on the formation energy against measurement, and it can differ much between functionals and between programs.", "The hull is built from a list of measured and predicted phases of these elements, in the same method. Most of those were relaxed by a learned potential and then loosely by DFT, which in a few left the potential's cell as it was.", "In our tests the cohesive energies of Th to Cm missed by up to 1 eV per atom.", "A label such as Se1 counts that element's sites, in the structure's order.", "The formation energy is relative to bcc Na, tetragonal Pa, α-Np and trigonal Se.", "Our list of phases has no other structure of this formula, so none was compared.", "Few compounds of Pa have been made, so a missing competing phase is likelier than usual.", "A partly filled 5f shell has several states in r²SCAN, and a calculation can end in one that is up to 0.1 eV per atom above the lowest, with another gap and another ranking of the magnetic orders.", "The moments on protactinium and neptunium are the spins alone, without the orbital moment, which opposes the spin and is usually as large or larger. The real moments on protactinium and neptunium, and their order, may be quite different, or they may vanish.", "Protactinium and neptunium have no stable isotopes, so this crystal is radioactive.", "With spin–orbit coupling a gap in r²SCAN+rVV10 is usually too narrow, so it needn't be nearer the real one than the gap without.", "r²SCAN+rVV10 can choose the wrong magnetic order, or give one to a crystal that really has none."], "caution": "Some of these results are doubtful; see the notes after them.", "structure": {"cell": {"a": 7.348, "b": 12.65, "c": 7.212, "beta": 109.8}, "sites": [["Na", "4g", 0, 0.1688, 0], ["Pa", "2c", 0, 0, 0.5], ["Np", "4h", 0, 0.3347, 0.5], ["Se", "4i", 0.2449, 0, 0.2649], ["Se", "8j", 0.2403, 0.1643, 0.7338]], "relaxed_in": "r²SCAN+rVV10", "before_relaxation": {"source": "a calculated one from the Alexandria database", "space_group": "C2/m", "cell": {"a": 7.23, "b": 12.467, "c": 7.447, "beta": 108.89}, "sites": [["Na", "4g", 0, 0.1688, 0], ["Pa", "2c", 0, 0, 0.5], ["Np", "4h", 0, 0.3345, 0.5], ["Se", "4i", 0.2489, 0, 0.2715], ["Se", "8j", 0.239, 0.1645, 0.727]]}}, "values": {"formation_energy_eV_per_atom": -1.684, "energy_above_hull_meV_per_atom": 38, "cohesive_energy_eV_per_atom": 4.88, "band_gap_eV": 0.75, "gap_is_direct": false, "least_direct_gap_eV": 0.77, "density_g_per_cm3": 6.45, "volume_Å3_per_atom": 28.67, "magnetic_order": "antiferromagnetic", "kind_of_order_is_decided_in_this_method": false, "net_moment_μB_per_formula_unit": 0.0, "formation_energy_with_spin_orbit_eV_per_atom": -1.642, "band_gap_with_spin_orbit_eV": 0.61, "dimensions_of_bonding": 3, "is_polar": false, "nearest_neighbours_Å": {"Pa–Se": 2.86, "Np–Se": 2.93, "Na–Se": 3.02}, "neighbours": {"Na": "6 Se (4 at 3.02 and 2 at 3.05 Å) [NaSe₆ octahedron, angles 86 to 92°]", "Pa": "6 Se (2 at 2.86 and 4 at 2.88 Å) [PaSe₆ octahedron]", "Np": "6 Se (4 at 2.93 and 2 at 2.94 Å) [NpSe₆ octahedron, angles 85 to 94°]", "Se1": "1 Pa at 2.86 Å, 2 Np at 2.93 Å and 2 Na at 3.02 Å", "Se2": "1 Pa at 2.88 Å, 2 Np at 2.93 and 2.94 Å and 2 Na at 3.02 and 3.05 Å"}, "lowest_mixture_of_other_formulas": [{"formula": "NaNpSe2", "space_group": "R-3m", "share_of_atoms": 0.364, "formation_energy_eV_per_atom": -1.734, "structure_is_from": "OQMD"}, {"formula": "PaNp2Se5", "space_group": "Pnma", "share_of_atoms": 0.364, "formation_energy_eV_per_atom": -1.817, "structure_is_from": "Alexandria"}, {"formula": "Na2PaSe3", "space_group": "C2/m", "share_of_atoms": 0.273, "formation_energy_eV_per_atom": -1.581, "structure_is_from": "OQMD"}], "energy_above_that_mixture_meV_per_atom": 38}, "notes_on_the_results": {"notes": ["Through its 6 Se, Na shares edges with 3 Na, 2 Pa and 4 Np, and corners with 2 Pa and 4 Np. Through its 6 Se, Pa shares edges with 4 Na and 6 Np, and corners with 4 Na. Through its 6 Se, Np shares edges with 4 Na, 3 Pa and 3 Np, and corners with 4 Na.", "The magnetic order is undecided, since the lowest states are too close to rank with confidence.", "Its gap is called direct or indirect in the zone of the magnetic cell, which is twice as large as the crystal's primitive cell and folds its bands. r²SCAN puts the filled 5f levels of protactinium and neptunium too high and the empty ones too low, so the real gap may be much wider than r²SCAN's.", "Spin–orbit coupling changes the gap by at most a third, and on average narrows the direct gaps by under a third of the least one, so the bands are taken not to be inverted by it. Its band edges weren't searched for again with spin–orbit coupling, so its gap with that may be too wide."]}, "run_times": {"relaxation_and_ground_state": ["The learned potential PET-OMat, first guess at the structure, which DFT may not use (11 atoms): 12 s on 4 vCPUs (Intel Xeon).", "r²SCAN+rVV10 single point, 6 runs (11 atoms, spin-polarised): from 2.5 min (36 k-points, light settings) to 11 min (32 k-points) on 4 vCPUs (Intel Xeon), summing to 25 min.", "r²SCAN+rVV10 single point, 24 runs (spin-polarised): from 46 s (22 atoms, 20 k-points, light settings) to 25 min (22 atoms, 75 k-points) on 16 vCPUs, summing to 94 min.", "r²SCAN+rVV10 relaxation, 3 runs (spin-polarised): from 5.1 min (11 atoms, 63 k-points, 7 steps) to 16 min (22 atoms, 32 k-points, 6 steps) on 16 vCPUs (Intel Xeon), summing to 36 min.", "r²SCAN+rVV10 relaxation (22 atoms, 32 k-points, spin-polarised, 4 steps): 19 min on 32 vCPUs (Intel Xeon).", "r²SCAN+rVV10 relaxation, with its SCF unconverged, 2 runs (spin-polarised): 3.5 min (11 atoms, 4×4×4 k-mesh) and 5.8 min (22 atoms, 32 k-points) on 16 vCPUs (Intel Xeon).", "r²SCAN+rVV10 single point with band energies, 3 runs (22 atoms, spin-polarised): from 11 min (24 k-points, bands at 8 k-points) to 28 min (75 k-points, bands at 73 k-points) on 16 vCPUs (Intel Xeon), summing to 64 min.", "r²SCAN+rVV10+SOC single point with band energies (22 atoms, 24 k-points, bands at 8 k-points): 26 min on 16 vCPUs (Intel Xeon).", "Together these used 73 vCPU-hours."]}}